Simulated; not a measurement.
{"material": "amorphous ScYO₃ on monolayer WSe₂", "family": "amorphous insulators on monolayer channels", "design": {"channel": "WSe2", "host": "Sc", "guest": "Y", "share": 0.5, "nitrogen": 0}, "what": "one periodic stack of amorphous ScYO₃ and monolayer WSe₂, with two interfaces", "formula": "Sc24W12Y24H8O76Se24", "method": "A stack is periodic, with one perfect trigonal prismatic sheet of 12 formula units between the two faces of a film of the insulator. The film was melted and quenched alone by the learned potential PET-MAD, with every mass set to 25 u, and four hydrogens on each face, which extra anions balance (two H₂O in an oxide). Restraints kept it within 21 Å, the anions apart, and each hydrogen on an anion near its face. That potential, with D3's dispersion, laid the sheet on the film and set the stack's height. Then r²SCAN+rVV10 relaxed its atoms for up to about eight steps at Γ, and r²SCAN at one other k-point lined up the sheet and the film's middle by the potentials at their atoms. The insulator's edges are medians over 6 cells of the glass alone, which PET-MAD quenched and r²SCAN relaxed. They are from PBE0 with 1/ε∞ of exact exchange, in one snapshot of PET-MAD's zero-point and 300 K vibrations. The sheet is cut from the 2H crystal, as r²SCAN+rVV10 relaxes that. Its edges are the free sheet's in HSE06, each moved as spin–orbit coupling moves r²SCAN's. The code is our DFT code, but for the crystal, the spin–orbit shifts and the glass's ε∞, which are VASP's.", "check_against_measurements": {"summary": "This method failed its check, against 20 barriers for holes by photoemission on MoS₂ and WS₂ of one or more layers. A change of insulator was 1.31 eV off (root mean square), where 0.5 was allowed and predicting no change gives 1.28. The values were 1.0 eV off, and the worst, one each of TiO₂ and ZnO, 2.5 eV. Three changes of channel on silica were 0.95 eV off, against 0.57. Six conduction edges by internal photoemission were from 0.4 eV too low to 1.4 eV too high. These figures are from before hydrogen was tethered to the anions in the melt. The channel's gap, which the barrier for electrons subtracts, is unchecked, as are the density, the permittivity and the bonds.", "properties": {}}, "caveats": ["The barriers rest on the dipoles of the film's faces, which the potential and the assumed amount of hydrogen set, and the standard errors leave that out. The potential feels no long-range field, and nothing keeps a film unpolarised. So a stack's barriers are for the film's middle, between faces whose own can differ by 2 eV. An insulator that is grown on a sheet may meet it quite differently, and its screening of the sheet's gap isn't included.", "A stack has a gap if r²SCAN gives it over 0.3 eV at its one k-point. The others are averaged in, and the mean is unsound if they are the majority.", "By our own rule, a cell is partly crystallised if its cations' strongest Bragg peak is over half a perfect crystal's. Glassy ones have 0.15 to 0.4 of it, and some lie between.", "The hybrid's gaps of these glasses can miss those of real films by about 2 eV either way. Silica's is 9.9 eV against a measured 8.9 (Afanas'ev and Stesmans, 2000).", "The quick quench leaves defects in some films, such as molecules of water, or silicon with under four anions."], "this_stack": {"electron_barrier_ev": 2.447, "hole_barrier_ev": 1.664, "r2scan_gap_at_one_k_point_ev": 2.183}, "mean_of_all_stacks": {"electron_barrier_ev": 2.62, "hole_barrier_ev": 1.496, "percent_with_a_gap": 100.0}, "partly_crystallised": false, "strongest_bragg_peak_of_the_cations": 0.453, "closest_pair_across_without_hydrogen": {"atoms": "Se–O", "angstrom": 3.02}, "hydrogens_on_no_anion": 0, "oxygens_with_two_or_more_hydrogens": 0, "quench_ps": 14.1, "structure_from_learned_potential": {"lattice_angstrom": [[11.424, 0.0, 0.0], [-5.712, 9.894, 0.0], [0.0, 0.0, 24.324]], "sites_fractional": [["W", 0.168, 0.6748, 0.0634], ["Se", 0.8361, 0.3423, 0.994], ["Se", 0.834, 0.3426, 0.1297], ["W", 0.3369, 0.012, 0.0646], ["Se", 0.0034, 0.6769, 0.9942], ["Se", 0.0005, 0.6745, 0.131], ["W", 0.1691, 0.1765, 0.0637], ["Se", 0.8347, 0.8413, 0.9942], ["Se", 0.834, 0.8419, 0.1311], ["W", 0.335, 0.5086, 0.0636], ["Se", 0.0031, 0.176, 0.9947], ["Se", 0.0004, 0.1745, 0.1315], ["W", 0.5019, 0.8412, 0.0621], ["Se", 0.1685, 0.5081, 0.9955], ["Se", 0.1675, 0.5085, 0.1321], ["W", 0.5021, 0.3426, 0.0633], ["Se", 0.1703, 0.0099, 0.9963], ["Se", 0.1672, 0.0086, 0.1322], ["W", 0.6678, 0.6747, 0.0626], ["Se", 0.3352, 0.3425, 0.995], ["Se", 0.3356, 0.3423, 0.132], ["W", 0.8356, 0.0083, 0.0623], ["Se", 0.5005, 0.6736, 0.9939], ["Se", 0.5025, 0.6763, 0.1313], ["W", 0.6678, 0.176, 0.0621], ["Se", 0.3352, 0.8453, 0.9966], ["Se", 0.336, 0.8424, 0.1314], ["W", 0.8344, 0.5094, 0.0619], ["Se", 0.5008, 0.1757, 0.9944], ["Se", 0.5044, 0.1774, 0.1324], ["W", 0.0008, 0.8417, 0.0632], ["Se", 0.667, 0.5083, 0.9938], ["Se", 0.6697, 0.5096, 0.1312], ["W", 0.002, 0.342, 0.0632], ["Se", 0.6687, 0.0087, 0.9938], ["Se", 0.6682, 0.0082, 0.1287], ["Sc", 0.0833, 0.7914, 0.7418], ["O", 0.2474, 0.9654, 0.7151], ["O", 0.113, 0.0983, 0.6098], ["O", 0.3353, 0.9944, 0.6082], ["O", 0.3769, 0.8802, 0.8148], ["Sc", 0.0567, 0.5366, 0.2918], ["O", 0.6416, 0.1111, 0.7949], ["O", 0.317, 0.5055, 0.5599], ["O", 0.9607, 0.2251, 0.5729], ["O", 0.067, 0.7211, 0.8179], ["Y", 0.2193, 0.2611, 0.4042], ["Sc", 0.1316, 0.8882, 0.3088], ["O", 0.9044, 0.5577, 0.4905], ["Sc", 0.9607, 0.9895, 0.3807], ["Y", 0.2102, 0.8749, 0.8725], ["Sc", 0.3275, 0.8588, 0.6637], ["O", 0.27, 0.8698, 0.3554], ["O", 0.4484, 0.1043, 0.4466], ["Sc", 0.4334, 0.9816, 0.2983], ["Y", 0.4746, 0.4401, 0.5559], ["Y", 0.0401, 0.9777, 0.5372], ["O", 0.6589, 0.4558, 0.8417], ["Y", 0.7667, 0.4095, 0.5686], ["O", 0.3681, 0.3667, 0.4739], ["O", 0.791, 0.1469, 0.2279], ["Sc", 0.3049, 0.4982, 0.2967], ["O", 0.6987, 0.3342, 0.4104], ["O", 0.5048, 0.2197, 0.6998], ["Y", 0.9285, 0.3163, 0.4221], ["O", 0.1079, 0.4029, 0.4742], ["O", 0.7635, 0.7098, 0.8157], ["Y", 0.6746, 0.8839, 0.3179], ["O", 0.9769, 0.5261, 0.5992], ["O", 0.3124, 0.5224, 0.7528], ["O", 0.7239, 0.5183, 0.3262], ["O", 0.5754, 0.6593, 0.5409], ["O", 0.8946, 0.6324, 0.7264], ["O", 0.2946, 0.0143, 0.2632], ["Sc", 0.7571, 0.7274, 0.581], ["Y", 0.9368, 0.1947, 0.2921], ["O", 0.159, 0.8813, 0.5039], ["O", 0.2825, 0.0569, 0.8257], ["Y", 0.5207, 0.5462, 0.8123], ["O", 0.0142, 0.141, 0.8079], ["O", 0.8148, 0.896, 0.5241], ["Y", 0.9623, 0.476, 0.695], ["Sc", 0.3045, 0.5021, 0.4705], ["Y", 0.2635, 0.6555, 0.8034], ["O", 0.4693, 0.7036, 0.8337], ["O", 0.0047, 0.8263, 0.3807], ["Sc", 0.5323, 0.3248, 0.445], ["Y", 0.3606, 0.7277, 0.3764], ["Y", 0.4741, 0.074, 0.5406], ["O", 0.2261, 0.6853, 0.8927], ["O", 0.4323, 0.3128, 0.3748], ["O", 0.7787, 0.1925, 0.3495], ["O", 0.537, 0.9224, 0.5377], ["O", 0.428, 0.7018, 0.4592], ["Sc", 0.4144, 0.7265, 0.5541], ["O", 0.2906, 0.4845, 0.3815], ["Sc", 0.6231, 0.1158, 0.4081], ["Y", 0.8577, 0.2216, 0.8023], ["O", 0.6658, 0.1855, 0.5862], ["Sc", 0.1413, 0.0741, 0.784], ["O", 0.2234, 0.6795, 0.5467], ["Sc", 0.5841, 0.9049, 0.8156], ["Sc", 0.681, 0.1753, 0.6714], ["O", 0.0241, 0.9253, 0.875], ["O", 0.6745, 0.5232, 0.6013], ["Y", 0.2222, 0.9688, 0.4271], ["O", 0.58, 0.5455, 0.7256], ["Sc", 0.7306, 0.3424, 0.3253], ["O", 0.5212, 0.6729, 0.3304], ["O", 0.4057, 0.3973, 0.2817], ["O", 0.5088, 0.9762, 0.6968], ["Sc", 0.5545, 0.5125, 0.3463], ["Y", 0.8584, 0.5977, 0.4058], ["O", 0.7175, 0.7886, 0.6476], ["Y", 0.7627, 0.0637, 0.5493], ["Sc", 0.6157, 0.8781, 0.6763], ["O", 0.7542, 0.3777, 0.6627], ["O", 0.2605, 0.6509, 0.2983], ["O", 0.1768, 0.6927, 0.7113], ["O", 0.6457, 0.5678, 0.4268], ["O", 0.0122, 0.1991, 0.3792], ["Sc", 0.1974, 0.3393, 0.7872], ["Sc", 0.3699, 0.2085, 0.3012], ["O", 0.1067, 0.4265, 0.8326], ["O", 0.1851, 0.2069, 0.7206], ["O", 0.8828, 0.4259, 0.7881], ["Y", 0.3424, 0.5141, 0.6673], ["O", 0.9833, 0.9047, 0.7563], ["O", 0.5327, 0.9337, 0.3635], ["O", 0.5539, 0.3074, 0.5261], ["Y", 0.0991, 0.4419, 0.5667], ["Sc", 0.0531, 0.6951, 0.542], ["Y", 0.9973, 0.1806, 0.6572], ["Y", 0.4434, 0.0741, 0.7704], ["O", 0.8949, 0.9854, 0.3019], ["Sc", 0.8647, 0.9164, 0.8285], ["Sc", 0.5954, 0.4138, 0.6773], ["O", 0.9516, 0.7783, 0.5783], ["O", 0.3432, 0.3489, 0.825], ["O", 0.8789, 0.2489, 0.7127], ["O", 0.5352, 0.18, 0.3123], ["Y", 0.2895, 0.1384, 0.6581], ["O", 0.7561, 0.9896, 0.8567], ["O", 0.7534, 0.1529, 0.4675], ["O", 0.683, 0.8699, 0.7518], ["O", 0.8666, 0.3943, 0.2612], ["O", 0.1252, 0.4094, 0.6561], ["O", 0.113, 0.3892, 0.2765], ["O", 0.41, 0.3659, 0.639], ["O", 0.5403, 0.9167, 0.2527], ["O", 0.0229, 0.7003, 0.2723], ["Y", 0.777, 0.7416, 0.7244], ["O", 0.1051, 0.069, 0.4513], ["O", 0.96, 0.4904, 0.3646], ["Y", 0.6464, 0.7539, 0.4609], ["O", 0.757, 0.0469, 0.6431], ["O", 0.7665, 0.8916, 0.3977], ["Sc", 0.8543, 0.5716, 0.8096], ["O", 0.1919, 0.0891, 0.3454], ["O", 0.4229, 0.7363, 0.6411], ["H", 0.926, 0.6614, 0.2689], ["H", 0.8359, 0.3146, 0.2382], ["H", 0.6942, 0.0897, 0.23], ["H", 0.5172, 0.879, 0.2163], ["H", 0.1089, 0.4366, 0.8719], ["H", 0.6201, 0.3614, 0.8498], ["H", 0.311, 0.7014, 0.9076], ["H", 0.0381, 0.9808, 0.907]]}, "structure_after_r2scan": {"lattice_angstrom": [[11.424, 0.0, 0.0], [-5.712, 9.894, 0.0], [0.0, 0.0, 24.324]], "sites_fractional": [["W", 0.1134, 0.6901, 0.0634], ["Se", 0.7817, 0.3573, 0.9943], ["Se", 0.7794, 0.3573, 0.1305], ["W", 0.2822, 0.0267, 0.0647], ["Se", 0.9485, 0.6919, 0.9939], ["Se", 0.9468, 0.6901, 0.132], ["W", 0.1148, 0.1922, 0.064], ["Se", 0.7821, 0.8579, 0.9941], ["Se", 0.781, 0.858, 0.1322], ["W", 0.2805, 0.5237, 0.0637], ["Se", 0.9487, 0.1911, 0.9945], ["Se", 0.9473, 0.1903, 0.1324], ["W", 0.4482, 0.8576, 0.063], ["Se", 0.1134, 0.5227, 0.9952], ["Se", 0.1139, 0.5244, 0.1327], ["W", 0.4481, 0.3582, 0.0633], ["Se", 0.1154, 0.0258, 0.9962], ["Se", 0.1139, 0.0245, 0.1329], ["W", 0.6156, 0.6912, 0.0632], ["Se", 0.2809, 0.358, 0.9946], ["Se", 0.282, 0.3582, 0.1327], ["W", 0.7816, 0.0243, 0.063], ["Se", 0.4481, 0.6899, 0.995], ["Se", 0.4484, 0.691, 0.1317], ["W", 0.613, 0.1901, 0.0624], ["Se", 0.2805, 0.8606, 0.9961], ["Se", 0.2814, 0.8574, 0.1323], ["W", 0.7812, 0.5253, 0.0625], ["Se", 0.4466, 0.1912, 0.9943], ["Se", 0.4493, 0.1927, 0.1327], ["W", 0.9475, 0.8572, 0.0636], ["Se", 0.614, 0.5244, 0.994], ["Se", 0.6155, 0.5248, 0.1319], ["W", 0.9482, 0.3568, 0.0637], ["Se", 0.6147, 0.0237, 0.9937], ["Se", 0.614, 0.0245, 0.1307], ["Sc", 0.0953, 0.7841, 0.7369], ["O", 0.2545, 0.9658, 0.7156], ["O", 0.1254, 0.0932, 0.6115], ["O", 0.35, 0.9921, 0.6067], ["O", 0.3921, 0.8779, 0.8134], ["Sc", 0.0717, 0.5322, 0.2916], ["O", 0.6565, 0.1055, 0.789], ["O", 0.3338, 0.5042, 0.5576], ["O", 0.9771, 0.2257, 0.5748], ["O", 0.0852, 0.7199, 0.8143], ["Y", 0.2358, 0.2525, 0.4041], ["Sc", 0.1459, 0.8884, 0.3084], ["O", 0.9188, 0.5545, 0.492], ["Sc", 0.9727, 0.983, 0.3823], ["Y", 0.2266, 0.8768, 0.8675], ["Sc", 0.338, 0.8408, 0.6557], ["O", 0.2871, 0.8668, 0.3536], ["O", 0.4648, 0.1, 0.4462], ["Sc", 0.4478, 0.9776, 0.2977], ["Y", 0.4909, 0.4379, 0.5549], ["Y", 0.0587, 0.9732, 0.5381], ["O", 0.6778, 0.4608, 0.8449], ["Y", 0.7817, 0.4042, 0.5685], ["O", 0.3828, 0.3608, 0.4736], ["O", 0.7682, 0.0551, 0.2467], ["Sc", 0.3168, 0.4887, 0.2973], ["O", 0.7148, 0.3328, 0.4105], ["O", 0.521, 0.2138, 0.6974], ["Y", 0.9449, 0.3169, 0.4239], ["O", 0.124, 0.415, 0.4762], ["O", 0.7822, 0.7101, 0.8142], ["Y", 0.6938, 0.8833, 0.3105], ["O", 0.9907, 0.5201, 0.6002], ["O", 0.3294, 0.517, 0.7569], ["O", 0.7414, 0.5161, 0.3257], ["O", 0.5928, 0.6575, 0.5398], ["O", 0.9053, 0.623, 0.7259], ["O", 0.3084, 0.0129, 0.2626], ["Sc", 0.7733, 0.7245, 0.5803], ["Y", 0.9479, 0.1907, 0.2946], ["O", 0.1727, 0.872, 0.5037], ["O", 0.3025, 0.0618, 0.8229], ["Y", 0.5388, 0.55, 0.8145], ["O", 0.0299, 0.1367, 0.8041], ["O", 0.834, 0.8931, 0.5232], ["Y", 0.9764, 0.4705, 0.6949], ["Sc", 0.3195, 0.4983, 0.4689], ["Y", 0.2785, 0.6524, 0.8035], ["O", 0.4854, 0.7058, 0.8355], ["O", 0.0207, 0.8215, 0.3815], ["Sc", 0.5461, 0.3169, 0.4451], ["Y", 0.3865, 0.727, 0.3737], ["Y", 0.4919, 0.0695, 0.5403], ["O", 0.2422, 0.6904, 0.8938], ["O", 0.451, 0.3113, 0.3744], ["O", 0.7987, 0.1969, 0.3522], ["O", 0.556, 0.9171, 0.5396], ["O", 0.4398, 0.6987, 0.4589], ["Sc", 0.4343, 0.7206, 0.5566], ["O", 0.3075, 0.4768, 0.3814], ["Sc", 0.6415, 0.113, 0.408], ["Y", 0.8726, 0.2175, 0.8013], ["O", 0.6819, 0.1805, 0.5862], ["Sc", 0.1552, 0.0629, 0.7779], ["O", 0.2483, 0.6949, 0.5639], ["Sc", 0.5995, 0.9046, 0.8152], ["Sc", 0.6944, 0.1704, 0.6717], ["O", 0.0482, 0.9343, 0.8665], ["O", 0.6911, 0.5211, 0.6013], ["Y", 0.2363, 0.9599, 0.4266], ["O", 0.5888, 0.5379, 0.7255], ["Sc", 0.7463, 0.3395, 0.3253], ["O", 0.5343, 0.6683, 0.3284], ["O", 0.4199, 0.3913, 0.2809], ["O", 0.5158, 0.9652, 0.693], ["Sc", 0.5712, 0.5112, 0.3466], ["Y", 0.8729, 0.5944, 0.4068], ["O", 0.7336, 0.7862, 0.6468], ["Y", 0.7808, 0.061, 0.5505], ["Sc", 0.6323, 0.8747, 0.6771], ["O", 0.7685, 0.3725, 0.6624], ["O", 0.2717, 0.6406, 0.2986], ["O", 0.1926, 0.6895, 0.7084], ["O", 0.6622, 0.5693, 0.4261], ["O", 0.0284, 0.1968, 0.3809], ["Sc", 0.2184, 0.3346, 0.7939], ["Sc", 0.3879, 0.2059, 0.3014], ["O", 0.1211, 0.424, 0.8332], ["O", 0.2152, 0.2142, 0.7228], ["O", 0.8952, 0.4214, 0.7905], ["Y", 0.3613, 0.5053, 0.6721], ["O", 0.9929, 0.8983, 0.7502], ["O", 0.5548, 0.9357, 0.3611], ["O", 0.5688, 0.3027, 0.5265], ["Y", 0.1182, 0.4411, 0.5695], ["Sc", 0.0687, 0.6914, 0.5453], ["Y", 0.0133, 0.1788, 0.6586], ["Y", 0.4557, 0.0662, 0.7661], ["O", 0.9249, 0.9845, 0.3035], ["Sc", 0.8785, 0.9188, 0.8227], ["Sc", 0.6105, 0.4091, 0.6763], ["O", 0.9693, 0.7752, 0.5804], ["O", 0.3652, 0.3616, 0.8363], ["O", 0.8942, 0.2475, 0.7125], ["O", 0.5551, 0.1797, 0.3101], ["Y", 0.3064, 0.135, 0.6565], ["O", 0.7737, 0.994, 0.8556], ["O", 0.7698, 0.15, 0.4687], ["O", 0.7033, 0.8686, 0.7532], ["O", 0.8822, 0.3721, 0.2601], ["O", 0.1441, 0.4066, 0.6579], ["O", 0.1256, 0.3826, 0.2762], ["O", 0.4267, 0.3613, 0.6375], ["O", 0.5102, 0.8726, 0.251], ["O", 0.0369, 0.6955, 0.272], ["Y", 0.7885, 0.732, 0.7228], ["O", 0.1227, 0.0634, 0.4525], ["O", 0.9728, 0.4855, 0.3633], ["Y", 0.6627, 0.7556, 0.4603], ["O", 0.7737, 0.0444, 0.6444], ["O", 0.7767, 0.8879, 0.3945], ["Sc", 0.8705, 0.5702, 0.8099], ["O", 0.2124, 0.084, 0.3474], ["O", 0.4445, 0.7258, 0.6432], ["H", 0.9393, 0.6559, 0.2742], ["H", 0.8532, 0.3555, 0.2222], ["H", 0.692, 0.048, 0.2271], ["H", 0.4404, 0.7919, 0.2341], ["H", 0.1088, 0.4431, 0.8707], ["H", 0.6348, 0.3659, 0.8531], ["H", 0.3271, 0.7022, 0.907], ["H", 0.0817, 0.0146, 0.889]]}, "definitions": "The barrier for holes is the channel's valence edge less the insulator's, and that for electrons is the insulator's conduction edge less the channel's. By our own rule, the glass's valence edge passes over one filled level for every 20 anions, which in oxides usually puts it 0.2 to 0.7 eV under the highest, and with nitrogen can put it further. Its conduction edge passes over up to as many empty levels that are spread over fewer than ten atoms.", "run_times": ["r²SCAN and HSE06 on the channel in our DFT code, 2 runs (3 to 12 atoms): 24 to 45 s each on 16 vCPUs (AMD EPYC, Intel Xeon).", "melt, quench and vibrations of the glass with PET-MAD, 6 runs (100 atoms): 1,968 to 2,043 s each on 4 vCPUs (AMD EPYC).", "r²SCAN relaxation of the glass in our DFT code, 6 runs (100 atoms): 74 to 296 s each on 16 vCPUs (AMD EPYC).", "levels of the glass in our DFT code, once with HSE06 and twice with dielectric-dependent PBE0, 6 runs (100 atoms): 212 to 437 s each on 16 vCPUs (AMD EPYC, Intel Xeon).", "melt and quench of the film with PET-MAD, 16 runs (132 atoms): 1,889 to 3,688 s each on 4 vCPUs (AMD EPYC).", "relaxation of the sheet on the film with PET-MAD and D3, 16 runs (168 atoms): 453 to 972 s each on 4 vCPUs (AMD EPYC).", "r²SCAN+rVV10 relaxation of the stack in our DFT code, 16 runs (168 atoms): 81 to 257 s each on 16 vCPUs (AMD EPYC, Intel Xeon)."]}